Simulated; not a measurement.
{"formula": "KV(HPO3)2", "space_group": "Cmc2_1", "property": "dielectric response", "method": {"name": "r²SCAN+U (U = 1 eV on V) finite displacements for the vibrations and the Born charges, by forces and Berry phases, and HSE06 perturbation theory for the electronic permittivity, at 0 K, in its magnetic order", "program": "dft", "known_error": "In our tests of this method on magnetic insulators in which HSE06 gave a value, most of them with a U, the electronic permittivity was typically 5% from the measured one (12 crystals, whose mean errors reached 10%), and the static one typically 7% (15, many measured at room temperature, whose mean errors reached 21%), but no tested crystal was molecular or hydrogen-bonded."}, "notes": ["Perturbation theory here doesn't take r²SCAN with spin, so the electronic permittivity is HSE06's, on the same structure.", "Harmonic stretches of bonds to H lie several per cent above the real ones.", "Any group that turns in the real crystal, and would add to the static permittivity, is held here in one orientation.", "The indices and the reflectance, at normal incidence, hold well below the gap and above the vibrations, and the polarisability is by Clausius and Mossotti's relation. A single permittivity is a mean over directions, and the single index and the reflectance follow from the mean electronic permittivity. The principal indices are listed lowest first, and the birefringence is their spread.", "Tensors have x along a and y in the plane of a and b, and a Born tensor is that of the atom at its site's listed position, with a row for each direction of the field. An element's sites are numbered in the structure's order.", "The listed frequencies are harmonic, at Γ and transverse, with each degenerate set given once. Stability away from Γ wasn't calculated.", "The static permittivity is for a cell that keeps its shape, so it leaves out any part from a piezoelectric strain.", "The remaining notes are on the crystal's structure and ground state.", "In our tests on oxides, the gap in r²SCAN with a U missed measured ones by 0.5 eV on average, and was about as often too wide as too narrow.", "r²SCAN+U can choose the wrong magnetic order, or give one to a crystal that really has none.", "With a U, an order of the d orbitals can distort a crystal far more than it really does."], "caution": "Some of these results are doubtful; see the notes after them.", "structure": {"cell": {"a": 5.318, "b": 9.311, "c": 12.186}, "sites": [["K", "4a", 0, 0.1646, 0], ["V", "4a", 0, 0.1683, 0.2954], ["H", "4a", 0, 0.1674, 0.5506], ["H", "4a", 0, 0.4984, 0.7386], ["P", "4a", 0, 0.1661, 0.6649], ["P", "4a", 0, 0.4978, 0.8527], ["O", "4a", 0, 0.0089, 0.6975], ["O", "4a", 0, 0.3472, 0.394], ["O", "8b", 0.2358, 0.4175, 0.8924], ["O", "8b", 0.2383, 0.2463, 0.6983]], "relaxed_in": "r²SCAN+U (U = 1 eV on V)", "starting_structure": "a calculated one from the Materials Cloud three-dimensional crystals database, as copied in the data set Massive Atomic Diversity"}, "values": {"static_permittivity": 6.74, "electronic_permittivity": 2.73, "ionic_permittivity": 4.01, "refractive_index": 1.65, "principal_refractive_indices": [1.567, 1.679, 1.709], "birefringence": 0.142, "reflectance_below_the_gap": 0.061, "electronic_polarisability_Å3_per_formula_unit": 13.2, "static_permittivity_tensor": [[8.05, 0, 0], [0, 7.23, 0], [0, 0, 4.94]], "electronic_permittivity_tensor": [[2.92, 0, 0], [0, 2.82, 0], [0, 0, 2.46]], "born_charges_e": [{"site": "K", "mean": 1.23, "tensor": [[1.15, 0, 0], [0, 1.16, -0.01], [0, 0, 1.39]]}, {"site": "V", "mean": 3.74, "tensor": [[4.55, 0, 0], [0, 4.03, -0.26], [0, -0.23, 2.64]]}, {"site": "H1", "mean": -0.23, "tensor": [[-0.27, 0, 0], [0, -0.27, 0], [0, 0, -0.14]]}, {"site": "H2", "mean": -0.2, "tensor": [[-0.22, 0, 0], [0, -0.21, 0.02], [0, -0.01, -0.18]]}, {"site": "P1", "mean": 3.4, "tensor": [[4.14, 0, 0], [0, 3.98, 0.02], [0, 0.1, 2.08]]}, {"site": "P2", "mean": 3.08, "tensor": [[4.04, 0, 0], [0, 3.82, -0.09], [0, 0.11, 1.38]]}, {"site": "O1", "mean": -1.82, "tensor": [[-1.14, 0, 0], [0, -3.07, 0.87], [0, 0.56, -1.24]]}, {"site": "O2", "mean": -1.71, "tensor": [[-1.17, 0, 0], [0, -2.84, 0.03], [0, 0, -1.12]]}, {"site": "O3", "mean": -1.82, "tensor": [[-2.69, 0.84, 0.06], [0.77, -1.63, -0.02], [0.13, -0.11, -1.13]]}, {"site": "O4", "mean": -1.93, "tensor": [[-2.85, -0.93, -0.89], [-0.87, -1.68, -0.5], [-0.6, -0.39, -1.28]]}], "infrared_active_frequencies_cm-1": [47, 61, 81, 84, 99, 102, 106, 109, 116, 126, 135, 170, 227, 227, 229, 243, 248, 259, 262, 275, 329, 331, 338, 360, 367, 447, 454, 454, 498, 498, 500, 534, 556, 664, 694, 961, 995, 996, 1017, 1017, 1020, 1027, 1039, 1042, 1050, 1053, 1070, 1076, 1089, 1104, 1106, 2551, 2552, 2556, 2557], "permittivity_that_each_adds": [0.0, 0.0, 0.0, 0.0, 0.23, 0.29, 0.22, 0.14, 0.0, 0.56, 0.0, 0.02, 0.0, 0.01, 0.03, 0.02, 0.0, 0.01, 0.0, 0.05, 0.01, 0.75, 0.85, 0.06, 0.0, 0.0, 0.0, 0.0, 0.0, 0.0, 0.01, 0.08, 0.0, 0.07, 0.0, 0.0, 0.01, 0.0, 0.0, 0.23, 0.0, 0.05, 0.0, 0.0, 0.0, 0.17, 0.03, 0.03, 0.0, 0.07, 0.0, 0.0, 0.0, 0.0, 0.0], "other_optical_frequencies_cm-1": [48, 62, 82, 120, 170, 226, 276, 337, 448, 500, 961, 1017, 1025, 1078], "highest_polar_longitudinal_frequency_cm-1": 2557}, "ground_state": {"method": "r²SCAN+U", "program": "dft", "energy_above_hull_meV_per_atom": 0, "magnetic_order": "ferromagnetic", "kind_of_order_is_decided_in_this_method": false}, "notes_on_the_results": {"notes": ["Of the 4.01 that the ions add to the mean permittivity, 0.85 comes from the vibration at 338 cm⁻¹ (kinetic energy 53% O and 44% V), 0.75 from that at 331 cm⁻¹ (53% V and 46% O) and 0.56 from that at 126 cm⁻¹ (84% K). The lowest vibration that adds 0.1 or more is at 99 cm⁻¹ (78% O, 11% P and 11% K), and adds 0.23. The polar vibrations' mean frequency, weighted by what each adds and taken over inverse squares, is 172 cm⁻¹.", "The lowest optical vibration's kinetic energy is 46% O, 27% P and 25% V, and the highest one's 97% H.", "Where the gap without exact exchange is narrow or closed, as it is here, HSE06's electronic permittivity can be far off.", "For comparison, the crystal was relaxed again and calculated wholly in PBEsol, with a U of 2.4 eV on V. Its volume there is 0.3% smaller. Its gap on the k-mesh is then 1.25 eV. That gives a mean electronic permittivity of 3.10 and a static one of 7.58, with the lowest vibration at 35 cm⁻¹. That relaxation, and any run in PBEsol with phonons or Berry phases, count in this record's times, but not in its values.", "The remaining notes are on the crystal's structure and ground state.", "The crystal's relaxation began in space group P6_3mc with 24 atoms in the primitive cell, and didn't keep that symmetry.", "The magnetic order is undecided, since the lowest states are too close to rank with confidence.", "The gap depends on the order: in r²SCAN+U and on the same k-points, another state, with opposed spins and no net moment, has a gap that is 0.33 eV wider."]}, "run_times": {"this_property": ["r²SCAN+U finite-difference Γ-point phonons with their ground state (24 atoms, 80 k-points, spin-polarised): 15 min on 16 vCPUs (AMD EPYC).", "r²SCAN+U single point with Berry-phase polarisation, 45 runs (24 atoms, 147 k-points, spin-polarised): 16 to 65 s each on 16 vCPUs, summing to 31 min.", "HSE06 single point (24 atoms, 32 k-points, spin-polarised): 4.4 min on 16 vCPUs (AMD EPYC).", "HSE06 DFPT permittivity and Born charges with their ground state (24 atoms, 32 k-points, further k-points of its own for the field's response, spin-polarised): 3.9 min on 32 vCPUs (AMD EPYC).", "PBEsol+U single point, 4 runs (24 atoms, spin-polarised): from 11 s (16 k-points, light settings) to 21 s (30 k-points) on 4 vCPUs (AMD EPYC), summing to 64 s.", "PBEsol+U search for the lowest filling of the orbitals, 2 runs (24 atoms, 12 k-points, spin-polarised, light settings): 12 s to 1.7 min each on 4 vCPUs (AMD EPYC).", "PBEsol+U relaxation, 2 runs (24 atoms, spin-polarised): 18 s (147 k-points, 2 steps) and 30 s (30 k-points, 10 steps) on 16 vCPUs (AMD EPYC).", "PBEsol+U single point with band energies, 2 runs (24 atoms, 147 k-points, spin-polarised): 15 s (bands at 8 k-points) and 29 s (bands at 59 k-points) on 16 vCPUs (AMD EPYC).", "PBEsol+U DFPT Γ-point phonons, permittivity and Born charges with their ground state (24 atoms, 80 k-points, further k-points of its own for the field's response, spin-polarised): 5.7 min on 16 vCPUs (AMD EPYC).", "Together these used 17 vCPU-hours."]}}